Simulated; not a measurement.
{"formula": "K3Y(BO3)2", "space_group": "Pnnm", "property": "band gap", "method": {"name": "HSE06, without phonons or spin–orbit coupling, but for the values that name the coupling", "program": "dft"}, "structure": {"cell": {"a": 6.8, "b": 9.366, "c": 5.533}, "sites": [["K", "2a", 0, 0, 0], ["K", "4g", 0.2286, 0.3322, 0], ["Y", "2d", 0, 0.5, 0.5], ["B", "4g", 0.2366, 0.666, 0], ["O", "4g", 0.3071, 0.8046, 0], ["O", "8h", 0.2002, 0.5968, 0.2164]], "relaxed_in": "r²SCAN", "starting_structure": "a calculated one from the Materials Project"}, "values": {"band_gap_eV": 4.87, "gap_type": "direct", "valence_top_at": "Γ", "conduction_bottom_at": "Γ", "least_direct_gap_eV": 4.87, "band_gap_with_spin_orbit_eV": 4.87}, "ground_state": {"method": "r²SCAN", "program": "dft", "energy_above_hull_meV_per_atom": 0, "band_gap_eV": 3.75, "magnetic_order": "none"}, "notes_on_the_results": {"notes": ["Spin–orbit coupling doesn't change the gap in r²SCAN on this structure, and so is taken not to change HSE06's."], "on_the_method": {"known_error": "In our tests on crystals other than halides to which it gave 4 to 6 eV, HSE06 missed 14 measured band gaps by 0.4 eV on average, nearly always too narrow, and 28 edges of absorption by as much, either way."}}, "run_times": {"this_property": ["HSE06 single point with band energies (24 atoms, 18 k-points, bands at 5 k-points): 23 s on 16 vCPUs (AMD EPYC).", "r²SCAN+SOC single point with band energies (24 atoms, 36 k-points, with a search for the band edges over many further k-points): 14 s on 16 vCPUs (AMD EPYC).", "Together these used 9.9 vCPU-minutes.", "Of these, the runs added for a study of the band edges with spin–orbit coupling (methods run: r²SCAN+SOC) used 3.7 vCPU-minutes.", "A calculation may also rest on runs that weren't added for it."]}}